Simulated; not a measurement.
{"formula": "Sr2Bi2O2Se3", "space_group": "C2/m", "property": "point defect", "of": {"defect": "N on O's site"}, "method": {"name": "HSE06 supercell at one k-point, with the atoms held where r²SCAN left them after a search in PBEsol, and corrected for its size", "program": "VASP 6.6.1, with our DFT code for the band gap and the permittivities, and pydefect 0.10.1 for the correction", "known_error": "Only two deep acceptors' levels were checked, which were 0.06 and 0.13 eV deeper than measured; it binds localised holes less deeply than our study in r²SCAN, by up to 2 eV in the widest gaps."}, "notes": ["Charges from +3 to −1 were calculated, in a supercell of 54 atoms whose images lie 10.2 Å apart. There, at one mean-value k-point, away from Γ, VASP relaxed 18 defect structures with PBEsol, and then, with r²SCAN, the best at each charge that the defect held. A relaxation stops, often at its first step in the second functional, once it is predicted to gain under 4 meV more in the first or 8 meV in the second, and that gain is counted. One that runs out of steps may have up to 50 meV left. The size correction (after Kumagai and Oba) uses a static permittivity of 12 to 83 by axis.", "Each charge's spin was chosen at a k-point that splits degenerate levels, and in PBEsol unless another came close there, so a higher one may be the true one. Only the nearest neighbours are listed, so longer bonds may be left out.", "The remaining notes are on the crystal's structure and ground state.", "Without spin–orbit coupling, the gap in r²SCAN of a compound of Pb, Bi or Po can be far wider than the real one, as it is in PbTe and Bi₂Te₃.", "With spin–orbit coupling a gap in r²SCAN is usually too narrow, so it needn't be nearer the real one than the gap without."], "caution": "Some of these results are doubtful; see the notes after them.", "values": {"host_band_gap_eV": 1.69, "stable_charges": null, "transition_levels": [{"charges": "+3/0", "above_valence_band_eV": null, "below_conduction_band_eV": null}, {"charges": "0/-1", "above_valence_band_eV": null, "below_conduction_band_eV": null}]}, "structure": {"cell": {"a": 13.566, "b": 4.101, "c": 9.581, "beta": 123.17}, "sites": [["Sr", "4i", 0.1069, 0, 0.3977], ["Bi", "4i", 0.3086, 0, 0.8624], ["O", "4i", 0.3126, 0, 0.6479], ["Se", "2a", 0, 0, 0], ["Se", "4i", 0.3714, 0, 0.2858]], "relaxed_in": "r²SCAN", "starting_structure": "a measured one from the Crystallography Open Database"}, "ground_state": {"method": "r²SCAN", "program": "our DFT code", "energy_above_hull_meV_per_atom": 0, "magnetic_order": "none"}, "notes_on_the_results": {"notes": ["VASP then ran HSE06 on six of the defect's structures and on the perfect cell, with the atoms held. Those are the states that were stable in r²SCAN or might become so, and the hybrid hasn't tested any other charge. The valence-band top is the perfect cell's highest level, moved by r²SCAN's step from its k-point to the true top, and the gap of 1.7 eV is HSE06's by our DFT code. These values leave out spin–orbit coupling, which narrows the ground state's gap by 0.45 eV.", "As the Fermi level rises through the gap, the defect's charge seems to go from +3 to 0, then −1. (+3/0) isn't settled: at a charge of 0, the study in r²SCAN, with self-interaction taken out, traps its hole, and the hybrid binds it less than that study does, and by under 0.6 eV if at all, on a structure from that study. The charge of +3 may not be stable at all, since the state at a charge of 0 may lie lower. (0/−1) isn't settled: at a charge of 0, the study in r²SCAN, with self-interaction taken out, traps its hole, and the hybrid binds it less than that study does, and by under 0.6 eV if at all, on a structure from that study. Whatever that state's energy, the charges +1 and −1 cross 0.02 eV above the valence-band top and 1.67 eV below the conduction-band bottom, so the acceptor level is at least that deep.", "Counting from the valence-band top, the study from r²SCAN's energies, in the same gap, has (+3/0) at 0.01 eV; (0/−1) at 0.32 eV. That study's energy at a charge of 0 isn't plain r²SCAN's, whose self-interaction tends to spread a carrier. The trapped hole's energy is taken from its orbital, as calculated in the same structure without that carrier.", "At a charge of −1, it has 1 Bi at 2.03 Å and 3 Sr at 2.46 Å, where O had 1 Bi at 2.08 Å and 3 Sr at 2.48 Å. At a charge of +3, with two unpaired electrons and 90% of the atoms' spin on one N and one O, it has 1 O at 1.28 Å, where O had 1 Bi at 2.08 Å and 3 Sr at 2.48 Å (of which 3 Sr are now 2.69 to 2.84 Å away and 1 Bi is now 2.68 Å away), and lies 0.3 Å off the site, and one O atom has moved 1.6 Å towards the defect's site.", "At a charge of +3, HSE06 leaves a force of 1.3 eV/Å, net of any in the perfect cell, on an atom, so that state might gain up to some tenths of an eV by relaxing. With self-interaction taken out, the study in r²SCAN traps a hole 0.32 eV from the valence-band top, at a charge of 0. Methods can differ by half an eV or more on such a carrier, even on one structure.", "These further numbers aren't settled. A state at a charge of 0 isn't counted, since a carrier is bound less than in r²SCAN with its self-interaction taken out. If it is counted, then by HSE06's own states, at +3, +2, +1, 0 and −1, (+3/0) lies 0.22 eV above the valence-band top, and (0/−1) lies 0.25 eV above the valence-band top.", "The remaining notes are on the crystal's structure and ground state.", "The crystal's relaxation began in space group P2_1/c with 18 atoms in the primitive cell, and ended within 0.03 Å of the higher symmetry of space group C2/m."]}, "run_times": {"this_property": ["Our DFT code, r²SCAN single point (9 atoms, 48 k-points): 8 s on 4 vCPUs (AMD EPYC).", "Our DFT code, HSE06 single point with band energies (9 atoms, 81 k-points, bands at 5 k-points): 2.6 min on 16 vCPUs (AMD EPYC).", "Our DFT code, r²SCAN single point with band energies (9 atoms, 108 k-points, bands at 4 k-points): 24 s on 4 vCPUs (AMD EPYC).", "Our DFT code, r²SCAN DFPT Γ-point phonons, permittivity and Born charges with their ground state (9 atoms, 81 k-points, 375-point k-mesh for the density and further k-points of its own for the field's response): 1.9 min on 16 vCPUs (AMD EPYC).", "pydefect, finite-size charge corrections, 27 runs: 2 to 4 s each on 4 vCPUs (AMD EPYC), summing to 82 s.", "Its runs, timed or not, include those on the perfect crystal, and the semilocal search for the defect's structures."]}}